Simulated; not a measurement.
{"formula": "CrMnCuAu", "space_group": "I-4m2", "property": "electric field gradients and quadrupole couplings", "method": {"name": "r²SCAN", "program": "dft", "known_error": "These runs use the DFT code's usual PAW data, as the ground state did."}, "notes": ["The gradients are for atoms at rest. Vzz is the tensor's principal value of largest size. A coupling is the size of eQVzz/h, for the isotope's tabulated quadrupole moment Q (Stone, IAEA, INDC(NDS)-0833, 2021).", "Spin–orbit coupling is left out, which can move the gradients at and beside Au. In our tests it moved some heavy elements' by next to nothing, and Bi's in Bi₂Se₃ by over half.", "The gradients are those of the magnetic state, whose order, uneven filling of the orbitals or slight distortion can give a site a gradient or an asymmetry that the structure's symmetry forbids. Where it makes a site's atoms differ, the largest is given. An NQR line leaves out the hyperfine field of that order, which would split it.", "The remaining notes are on the crystal's structure and ground state.", "r²SCAN puts the magnetic metals Cr, Fe and Co too low in energy beside many of their compounds, so one that has been made can seem unstable, most of all where that element is among its competing phases.", "r²SCAN can give a metal moments that are too large, or that the real one lacks, and can choose the wrong order."], "caution": "Some of these results are doubtful; see the notes after them.", "values": {"sites": {"Cr": {"Vzz_1e21_V_per_m2": 1.17, "asymmetry": 0.0, "isotope": "53Cr", "quadrupole_coupling_size_MHz": 4.24, "highest_NQR_line_MHz": 2.12}, "Mn": {"Vzz_1e21_V_per_m2": -1.68, "asymmetry": 0.0, "isotope": "55Mn", "quadrupole_coupling_size_MHz": 13.4, "highest_NQR_line_MHz": 4.03}, "Cu": {"Vzz_1e21_V_per_m2": -1.94, "asymmetry": 0.0, "isotope": "63Cu", "quadrupole_coupling_size_MHz": 10.3, "highest_NQR_line_MHz": 5.17}, "Au": {"Vzz_1e21_V_per_m2": -3.4, "asymmetry": 0.0, "Vzz_axis": "along c", "isotope": "197Au", "quadrupole_coupling_size_MHz": 45.0, "highest_NQR_line_MHz": 22.5}}}, "structure": {"cell": {"a": 3.873, "c": 7.759}, "sites": [["Cr", "2a", 0, 0, 0], ["Mn", "2c", 0, 0.5, 0.25], ["Cu", "2d", 0, 0.5, 0.75], ["Au", "2b", 0, 0, 0.5]], "relaxed_in": "r²SCAN", "starting_structure": "a calculated one from the Alexandria database"}, "ground_state": {"method": "r²SCAN", "program": "dft", "energy_above_hull_meV_per_atom": 39, "magnetic_order": "ferrimagnetic"}, "notes_on_the_results": {"notes": ["By Löwdin's projections in the DFT code, Au's d orbitals hold 9.64 electrons, and dxy + dx²−y² − (dxz + dyz)/2 − dz² is −0.02, with z along the axis of Vzz. These counts move charge from anions to cations, so they compare only between sites with like neighbours, and to about 0.03 electron. A positive imbalance makes Vzz more positive, but uneven p orbitals, which aren't counted, often outweigh it.", "The gradient at Au is less sure than the known error says. Those of linear gold(I) were 11 to 38% too small, and those of square-planar gold(III) up to 1.9 mm/s off, most of all where the measured one is near zero.", "At Cr, Mn and Cu, a coarser mesh of k-points may change the gradient by up to a quarter, or by 0.04 × 10²¹ V/m² where it is small."]}, "run_times": {"this_property": ["r²SCAN single point with electric field gradients (4 atoms, 18,000 k-points, spin-polarised): 73 s on 16 vCPUs (Intel Xeon).", "r²SCAN single point with electric field gradients on a coarser k-mesh as a check (4 atoms, 6,615 k-points, spin-polarised): 4.7 min on 4 vCPUs (Intel Xeon).", "r²SCAN single point (4 atoms, 3,456 k-points, spin-polarised): 1.9 min on 4 vCPUs (AMD EPYC).", "Together these used 46 vCPU-minutes."]}}